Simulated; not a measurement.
{"formula": "C10H20O7", "space_group": "P-1", "property": "relaxed structure and formation energy", "method": {"name": "r²SCAN+rVV10", "program": "dft", "known_error": "On molecular and organic crystals with hydrogen in our tests, none with a Hubbard U, it put 14 formation energies 0.1 eV per atom below their measured enthalpies, and made volumes 5% too small, on average. Its competing phases and elements may have used any of our builds. Put on one zero, their energies agreed within 0.13 meV per atom in nine of ten, but about one magnetic run in fifty ended in another state."}, "notes": ["The hull is built from a list of measured and predicted phases of these elements, in the same method. Most of those were relaxed by a learned potential and then loosely by DFT, which in a few left the potential's cell as it was.", "The formation energy leaves out zero-point energy, which matters with so much hydrogen.", "The cohesive energy is relative to free atoms, and not to free molecules.", "An organic compound can lie far above the hull and still keep, since its bonds change only over high barriers.", "The groups are judged by their atoms' distances, and leave out bonds to metals.", "A label such as C1 counts that element's sites, in the structure's order.", "The formation energy is relative to graphite, H₂ molecules and O₂ molecules.", "Our list of phases has no other structure of this formula, so none was compared.", "In a crystal of molecules, the gap in r²SCAN+rVV10 was typically 35 to 45% narrower than by G₀W₀ in our tests."], "values": {"formation_energy_eV_per_atom": -0.523, "energy_above_hull_meV_per_atom": 135, "cohesive_energy_eV_per_atom": 4.41, "band_gap_eV": 5.63, "gap_is_direct": false, "least_direct_gap_eV": 5.66, "density_g_per_cm3": 1.57, "volume_Å3_per_atom": 7.23, "magnetic_order": "none", "covalent_groups_of_non_metals_per_formula_unit": {"C10H18O6": 1, "H2O": 1}, "dimensions_of_bonding": 0, "is_polar": false, "nearest_neighbours_Å": {"H–O": 0.97, "C–H": 1.09, "C–O": 1.43}, "neighbours": {"C1, C4, C6 and C9": "2 H at 1.09 to 1.10 Å (107 to 108° apart) and 2 C at 1.52 to 1.53 Å (C–C–C 112 to 113°)", "C2 and C10": "1 O at 1.44 Å and 3 C at 1.52 to 1.56 Å", "C3, C5, C7 and C8": "1 H at 1.09 to 1.10 Å, 1 O at 1.43 to 1.44 Å and 2 C at 1.52 to 1.53 Å", "H1, H3, H4, H6, H7, H9, H14, H15, H16, H17, H18 and H20": "1 C at 1.09 to 1.10 Å", "H2, H5, H8, H13 and H19": "1 O at 0.97 to 0.98 Å, facing 1 O at 1.79 to 1.88 Å (O–H···O 139 to 164°)", "H10, H11 and H12": "1 O at 0.98 to 1.00 Å, facing 1 O at 1.64 to 1.74 Å (O–H···O 164 to 175°)", "O1, O3, O4, O5, O6 and O7": "1 H at 0.97 to 1.00 Å and 1 C at 1.43 to 1.44 Å", "O2": "2 H at 0.98 Å (104° apart)"}, "lowest_mixture_of_other_formulas": [{"formula": "H2O", "space_group": "R-3", "share_of_atoms": 0.568, "formation_energy_eV_per_atom": -1.067, "structure_is_from": "the Materials Project"}, {"formula": "C", "share_of_atoms": 0.23}, {"formula": "CH4", "space_group": "I-43m", "share_of_atoms": 0.203, "formation_energy_eV_per_atom": -0.258, "structure_is_from": "the Materials Project"}], "energy_above_that_mixture_meV_per_atom": 135}, "structure": {"cell": {"a": 6.463, "b": 8.888, "c": 10.468, "alpha": 72.44, "beta": 81.74, "gamma": 69.1}, "sites": [["C", "2i", 0.0317, 0.204, 0.0127], ["C", "2i", 0.0528, 0.0191, 0.0531], ["C", "2i", 0.1848, 0.2957, 0.4476], ["C", "2i", 0.1866, 0.1176, 0.4729], ["C", "2i", 0.2091, 0.6813, 0.0087], ["C", "2i", 0.293, 0.9051, 0.0716], ["C", "2i", 0.3181, 0.7203, 0.1096], ["C", "2i", 0.3533, 0.3058, 0.5311], ["C", "2i", 0.4163, 0.8178, 0.4839], ["C", "2i", 0.4177, 0.9963, 0.4543], ["H", "2i", 0.0193, 0.3742, 0.4743], ["H", "2i", 0.0396, 0.5909, 0.7482], ["H", "2i", 0.1007, 0.2293, 0.0906], ["H", "2i", 0.0758, 0.1157, 0.4041], ["H", "2i", 0.0874, 0.7495, 0.253], ["H", "2i", 0.1307, 0.2318, 0.9203], ["H", "2i", 0.1226, 0.076, 0.5749], ["H", "2i", 0.1928, 0.9228, 0.8162], ["H", "2i", 0.217, 0.5501, 0.0454], ["H", "2i", 0.2385, 0.4707, 0.2866], ["H", "2i", 0.2513, 0.4446, 0.7326], ["H", "2i", 0.3049, 0.6434, 0.8322], ["H", "2i", 0.3208, 0.1599, 0.7093], ["H", "2i", 0.3065, 0.8139, 0.4155], ["H", "2i", 0.3619, 0.9313, 0.1488], ["H", "2i", 0.3506, 0.7783, 0.586], ["H", "2i", 0.3886, 0.9327, 0.978], ["H", "2i", 0.3598, 0.4335, 0.4985], ["H", "2i", 0.4396, 0.1617, 0.2807], ["H", "2i", 0.4935, 0.6453, 0.1097], ["O", "2i", 0.0619, 0.0209, 0.8192], ["O", "2i", 0.2005, 0.5517, 0.755], ["O", "2i", 0.2311, 0.6661, 0.2434], ["O", "2i", 0.2336, 0.3551, 0.3071], ["O", "2i", 0.2717, 0.2803, 0.6681], ["O", "2i", 0.3416, 0.7033, 0.8866], ["O", "2i", 0.4966, 0.0403, 0.3165]], "relaxed_in": "r²SCAN+rVV10", "before_relaxation": {"source": "a measured one from the Crystallography Open Database", "space_group": "P-1", "cell": {"a": 6.663, "b": 9.045, "c": 10.707, "alpha": 72.39, "beta": 81.66, "gamma": 69.24}, "sites": [["C", "2i", 0.0295, 0.2, 0.0147], ["C", "2i", 0.0504, 0.0181, 0.0524], ["C", "2i", 0.1938, 0.2912, 0.4487], ["C", "2i", 0.1959, 0.1159, 0.4736], ["C", "2i", 0.203, 0.6867, 0.0073], ["C", "2i", 0.2827, 0.9058, 0.0717], ["C", "2i", 0.3082, 0.7237, 0.1066], ["C", "2i", 0.3586, 0.3024, 0.5282], ["C", "2i", 0.4184, 0.82, 0.4856], ["C", "2i", 0.4201, 0.9962, 0.4557], ["H", "2i", 0.0502, 0.3589, 0.4721], ["H", "2i", 0.068, 0.58, 0.752], ["H", "2i", 0.0853, 0.2216, 0.0837], ["H", "2i", 0.1007, 0.1142, 0.4139], ["H", "2i", 0.1109, 0.7359, 0.2502], ["H", "2i", 0.1159, 0.2245, 0.9351], ["H", "2i", 0.1409, 0.0794, 0.5624], ["H", "2i", 0.1683, 0.9448, 0.8161], ["H", "2i", 0.2058, 0.5723, 0.0387], ["H", "2i", 0.2335, 0.4462, 0.2934], ["H", "2i", 0.243, 0.466, 0.735], ["H", "2i", 0.315, 0.6545, 0.8428], ["H", "2i", 0.3222, 0.1846, 0.7022], ["H", "2i", 0.3241, 0.8164, 0.4264], ["H", "2i", 0.3395, 0.926, 0.1411], ["H", "2i", 0.3608, 0.7878, 0.5744], ["H", "2i", 0.3671, 0.9331, 0.9918], ["H", "2i", 0.3688, 0.4132, 0.4945], ["H", "2i", 0.4441, 0.1371, 0.2878], ["H", "2i", 0.4622, 0.6621, 0.1036], ["O", "2i", 0.0628, 0.0239, 0.823], ["O", "2i", 0.1977, 0.5476, 0.7607], ["O", "2i", 0.2246, 0.6668, 0.2368], ["O", "2i", 0.2374, 0.3505, 0.3106], ["O", "2i", 0.2799, 0.2822, 0.6622], ["O", "2i", 0.333, 0.707, 0.8881], ["O", "2i", 0.4982, 0.0381, 0.3208]]}}, "measured": ["Measured at an unlisted temperature: a = 6.663 Å, b = 9.045 Å, c = 10.707 Å, α = 72.39°, β = 81.66° and γ = 69.24° (Mehta et al., CrystEngComm, 2007; COD 7202525). The relaxed volume is 6.9% smaller. In the measured cell, the relaxed fractional coordinates put every atom but H within 0.09 Å of its measured place, and every H within 0.23 Å. A measured place of H is often rough, above all where it was found with X-rays, which hardly see H and put it too near the atom that it is bonded to."], "notes_on_the_results": {"notes": ["DFT reaches this structure both by itself and after a learned potential has taken the relaxation's first steps. No distortion of lower symmetry was looked for, except any that an order of spins or orbitals brings, so the crystal may be unstable against one.", "Its volume ends 7% smaller than in the measured structure from which it began. The calculation leaves out thermal and zero-point expansion.", "The strongest bonds, judged by their lengths, form separate C₁₀H₁₈O₆ and H₂O groups, and the shortest contact between those is H–O at 1.64 Å. That joins two of one kind of part, and not parts of different kinds. Between atoms other than H it is O–O at 2.63 Å.", "No moments survive from a start with parallel spins.", "The band gap is indirect, from a point near k = (−0.29, 0.17, 0.21) to Γ. The least direct gap lies at Γ. Here k is in the reciprocal axes of the conventional cell."]}, "run_times": {"relaxation_and_ground_state": ["The learned potential PET-MAD, first guess at the structure, which DFT may not use (74 atoms): 48 s on 4 vCPUs (AMD EPYC).", "r²SCAN+rVV10 single point, 2 runs (74 atoms, 24 k-points, spin-polarised): 18 to 19 s each on 16 vCPUs (Intel Xeon).", "r²SCAN+rVV10 relaxation, 4 runs (74 atoms): from 16 s (12 k-points, 9 steps) to 44 s (90 k-points, 2 steps) on 16 vCPUs (Intel Xeon), summing to 1.9 min.", "r²SCAN+rVV10 single point with band energies, 2 runs (74 atoms, 24 k-points): 21 s (bands at 29 k-points) and 34 s (bands at 84 k-points) on 16 vCPUs (Intel Xeon).", "Together these used 57 vCPU-minutes."]}}